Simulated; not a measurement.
{"formula": "Pb4Zr2Sb2O13", "space_group": "Imm2", "property": "electric field gradients and quadrupole couplings", "method": {"name": "r²SCAN", "program": "dft", "known_error": "In our tests on 74 crystals, 83 quadrupole couplings of various elements lay typically 10% from the measured ones, and within 25% four times in five, though small ones can be far off."}, "notes": ["The gradients are for atoms at rest. Vzz is the tensor's principal value of largest size. A coupling is the size of eQVzz/h, for the isotope's tabulated quadrupole moment Q (Stone, IAEA, INDC(NDS)-0833, 2021). A site's number counts its element's sites in the structure's order.", "Spin–orbit coupling is left out, which can move the gradients at and beside Pb and Sb. In our tests it moved some heavy elements' by next to nothing, and Bi's in Bi₂Se₃ by over half.", "We haven't compared a gradient at Pb1 and Pb2 with measurement, so the known error doesn't cover it.", "The remaining notes are on the crystal's structure and ground state.", "The gap in r²SCAN is typically 20 to 30% too narrow, by our tests.", "With spin–orbit coupling a gap in r²SCAN is usually too narrow, so it needn't be nearer the real one than the gap without."], "caution": "Some of these results are doubtful; see the notes after them.", "structure": {"cell": {"a": 7.544, "b": 7.581, "c": 10.687}, "sites": [["Pb", "4c", 0.2455, 0, 0], ["Pb", "4d", 0, 0.251, 0.2531], ["Zr", "4d", 0, 0.2518, 0.7529], ["Sb", "4c", 0.2505, 0, 0.5027], ["O", "2a", 0, 0, 0.1316], ["O", "2a", 0, 0, 0.4367], ["O", "2a", 0, 0, 0.8392], ["O", "2b", 0, 0.5, 0.0667], ["O", "2b", 0, 0.5, 0.6777], ["O", "8e", 0.2028, 0.313, 0.8792], ["O", "8e", 0.2053, 0.1885, 0.6265]], "relaxed_in": "r²SCAN", "starting_structure": "a calculated one from the Materials Project"}, "values": {"sites": {"Pb1": {"Vzz_1e21_V_per_m2": -18.9, "asymmetry": 0.57}, "Pb2": {"Vzz_1e21_V_per_m2": -20.5, "asymmetry": 0.17}, "Zr": {"Vzz_1e21_V_per_m2": -5.15, "asymmetry": 0.84, "isotope": "91Zr", "quadrupole_coupling_size_MHz": 21.9, "highest_NQR_line_MHz": 5.95}, "Sb": {"Vzz_1e21_V_per_m2": 7.84, "asymmetry": 0.16, "Vzz_axis": "towards a neighbouring O", "isotope": "121Sb", "quadrupole_coupling_size_MHz": 103, "highest_NQR_line_MHz": 30.7}, "O1": {"Vzz_1e21_V_per_m2": 0.45, "asymmetry": 0.91, "isotope": "17O", "quadrupole_coupling_size_MHz": 0.276, "highest_NQR_line_MHz": 0.074}, "O2": {"Vzz_1e21_V_per_m2": 9.09, "asymmetry": 0.75, "isotope": "17O", "quadrupole_coupling_size_MHz": 5.62, "highest_NQR_line_MHz": 1.55}, "O3": {"Vzz_1e21_V_per_m2": -2.81, "asymmetry": 0.31, "isotope": "17O", "quadrupole_coupling_size_MHz": 1.74, "highest_NQR_line_MHz": 0.512}, "O4": {"Vzz_1e21_V_per_m2": 9.5, "asymmetry": 0.55, "isotope": "17O", "quadrupole_coupling_size_MHz": 5.88, "highest_NQR_line_MHz": 1.67}, "O5": {"Vzz_1e21_V_per_m2": -2.29, "asymmetry": 0.04, "isotope": "17O", "quadrupole_coupling_size_MHz": 1.42, "highest_NQR_line_MHz": 0.426}, "O6": {"Vzz_1e21_V_per_m2": 7.31, "asymmetry": 0.09, "isotope": "17O", "quadrupole_coupling_size_MHz": 4.52, "highest_NQR_line_MHz": 1.35}, "O7": {"Vzz_1e21_V_per_m2": 7.35, "asymmetry": 0.16, "isotope": "17O", "quadrupole_coupling_size_MHz": 4.55, "highest_NQR_line_MHz": 1.36}}}, "ground_state": {"method": "r²SCAN", "program": "dft", "energy_above_hull_meV_per_atom": 0, "magnetic_order": "none"}, "notes_on_the_results": {"notes": ["By Löwdin's projections, Sb's p orbital along the axis of Vzz holds 0.58 electrons, and the two across it 0.59 each on average. These counts move charge from anions to cations, so they compare only between sites with like neighbours, and to about 0.03 electron. In our tests an imbalance of under 0.2 electron followed the gradient poorly.", "Where the asymmetry is near 1, Vzz's sign and axis say little."]}, "run_times": {"this_property": ["r²SCAN single point with electric field gradients (21 atoms, 5×5×5 k-mesh): 34 s on 4 vCPUs (Intel Xeon).", "r²SCAN single point (21 atoms, 5×5×5 k-mesh): 53 s on 4 vCPUs (Intel Xeon).", "Together these used 5.8 vCPU-minutes."]}}